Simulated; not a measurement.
{"formula": "LiTa3O8", "space_group": "Pmma", "property": "effective masses", "method": {"name": "r²SCAN without spin–orbit coupling or phonons, as the bare bands' conductivity masses, averaged over each edge's carriers at 300 K", "program": "The DFT code and BoltzTraP2 26.3.1", "known_error": "We have no test on bands as narrow as its holes', whose masses depend strongly on the functional, and whose real carriers often hop as small polarons, while in our tests the electrons' masses of 12 semiconductors were 8% off HSE06's."}, "notes": ["A carrier's mass is the harmonic mean over directions.", "The distance to the next band is the least at one k-point, among the states within 0.1 eV of the edge.", "Spin–orbit coupling on its heavy atoms can change the masses markedly.", "Values are capped at 50 mₑ. A heavier mass is only rough, and the interpolation's noise can make it far too light.", "Coordinates of k are in the reciprocal axes of the conventional cell.", "The remaining notes are on the crystal's structure and ground state.", "The gap in r²SCAN is typically 20 to 30% too narrow, by our tests."], "structure": {"cell": {"a": 16.938, "b": 3.885, "c": 8.964}, "sites": [["Li", "4i", 0.1359, 0, 0.1539], ["Ta", "2f", 0.25, 0.5, 0.0427], ["Ta", "2f", 0.25, 0.5, 0.6792], ["Ta", "4j", 0.0588, 0.5, 0.813], ["Ta", "4j", 0.1308, 0.5, 0.3971], ["O", "2b", 0, 0.5, 0], ["O", "2e", 0.25, 0, 0.0612], ["O", "2e", 0.25, 0, 0.6817], ["O", "2f", 0.25, 0.5, 0.4486], ["O", "4i", 0.0649, 0, 0.8271], ["O", "4i", 0.1343, 0, 0.373], ["O", "4j", 0.0227, 0.5, 0.3328], ["O", "4j", 0.1304, 0.5, 0.6128], ["O", "4j", 0.1605, 0.5, 0.1758], ["O", "4j", 0.1768, 0.5, 0.8676]], "relaxed_in": "r²SCAN", "starting_structure": "a calculated one from the Alexandria database"}, "values": {"electron_mass_mₑ": 0.92, "electron_masses_by_direction_mₑ": {"along b": 0.39, "along a": 2.7, "along c": 2.8}, "electron_density_of_states_mass_mₑ": 1.5, "effective_density_of_conduction_states_at_300_K_per_cm3": 4.8e+19, "conduction_bottom_at": "Γ", "distance_to_the_next_conduction_band_eV": 0.0, "hole_mass_mₑ": 4.5, "hole_masses_by_direction_mₑ": {"along b": 1.7, "along a": 16, "along c": "over 50"}, "hole_density_of_states_mass_mₑ": 5.6, "effective_density_of_valence_states_at_300_K_per_cm3": 3.3e+20, "valence_top_at": "zone-boundary point k = (0, 0.5, 0.5)", "distance_to_the_next_valence_band_eV": 0.0}, "ground_state": {"method": "r²SCAN", "program": "dft", "energy_above_hull_meV_per_atom": 33, "magnetic_order": "none"}, "notes_on_the_results": {"notes": ["Holes, whose edge lies at the zone-boundary point k = (0, 0.5, 0.5): 1.70 mₑ along b, 16.0 along a and 75 along c, with a harmonic mean of 4.52. Their density-of-states mass, with all bands and valleys, is 5.61 mₑ. At the edge's own wavevector, the next band lies 0.04 eV lower. Among the states within 0.1 eV of the edge, that vertical distance falls to zero.", "The remaining notes are on the crystal's structure and ground state.", "The crystal lies 33 meV per atom above another structure of this formula, one from the Materials Project in space group C2/c."]}, "run_times": {"this_property": ["r²SCAN single point with band energies, 6 runs (48 atoms, 16 k-points): from 18 s (bands at 28 k-points) to 88 s (bands at 320 k-points) on 16 vCPUs (AMD EPYC), summing to 6.3 min.", "BoltzTraP2, band interpolation and Boltzmann transport (48 atoms, 15 bands, 561 irreducible k-points): 13 s on 4 vCPUs (AMD EPYC).", "Together these used 1.7 vCPU-hours."]}}